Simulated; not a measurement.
{"formula": "MnWO4", "space_group": "C2/c", "property": "magnetic ground state among collinear orders", "method": {"name": "r²SCAN+U (U = 1.7 eV on Mn and 3 eV on W)", "program": "dft", "known_error": "On oxides and halides with a U in our tests, it told rightly whether a magnet has a net moment or is an antiferromagnet in 158 of 184, missed measured ordered moments by 0.3 μB on average, and gave an order to 10 of 11 that really have none. Its competing phases and elements may have used any of our builds. Put on one zero, their energies agreed within 0.13 meV per atom in nine of ten, but about one magnetic run in fifty ended in another state."}, "notes": ["The moments are spins alone, and a site's is that within a sphere whose radius is about 0.4 of its atom's shortest bond.", "The values with spin–orbit coupling rest on a further run, with no atom moved and the spins started along c. All the others leave it out.", "In our tests on oxides of divalent Mn or Ni, the gap in r²SCAN with a U was mostly too narrow, by up to 1.8 eV."], "caution": "Some of these results are doubtful; see the notes after them.", "structure": {"cell": {"a": 11, "b": 5.729, "c": 4.93, "beta": 113.23}, "sites": [["Mn", "4c", 0.25, 0.25, 0], ["W", "4e", 0, 0.1915, 0.25], ["O", "8f", 0.1017, 0.0973, 0.6478], ["O", "8f", 0.1228, 0.3764, 0.2141]], "relaxed_in": "r²SCAN+U (U = 1.7 eV on Mn and 3 eV on W)", "starting_structure": "a calculated one from the Open Quantum Materials Database"}, "values": {"magnetic_order": "antiferromagnetic", "kind_of_order_is_decided_in_this_method": true, "net_moment_μB_per_formula_unit": 0.0, "site_moments_μB": {"Mn": [4.13, -4.13]}, "with_spin_orbit": {"sizes_of_spin_moments_μB": {"Mn": 4.13}}, "without_it_on_the_same_k_points": {"sizes_of_spin_moments_μB": {"Mn": 4.13}}, "list_of_orders": [{"order": "the ground state's order (spins opposed in half of the Mn–Mn pairs at 3.78 Å, none at 5.06 Å and half at 6.20 Å)", "energy_meV_per_magnetic_atom": -2.1}, {"order": "spins opposed in none of the Mn–Mn pairs at 3.78 Å, all at 5.06 Å and all at 6.20 Å", "energy_meV_per_magnetic_atom": -1.9}, {"order": "spins opposed in half of the Mn–Mn pairs at 3.78 Å, half at 5.06 Å and none at 6.20 Å", "energy_meV_per_magnetic_atom": -1.8}, {"order": "spins opposed in half of the Mn–Mn pairs at 3.78 Å, half at 5.06 Å and all at 6.20 Å", "energy_meV_per_magnetic_atom": -1.6}, {"order": "parallel spins", "energy_meV_per_magnetic_atom": 0}, {"order": "spins opposed in all of the Mn–Mn pairs at 3.78 Å, none at 5.06 Å and all at 6.20 Å", "energy_meV_per_magnetic_atom": 0.0}]}, "ground_state": {"method": "r²SCAN+U", "program": "dft", "energy_above_hull_meV_per_atom": 66}, "notes_on_the_results": {"notes": ["By their coarse meshes of k-points, the list's energies can be several meV off.", "The crystal lies 66 meV per atom above another structure of this formula, a measured one (COD 9013908) in space group P2/c.", "Spins are opposed in half of the Mn–Mn pairs at 3.78 Å and in all at 4.93 Å. The spins form alternating (1 1 −1) layers, 3.7 Å apart.", "This is the lowest state found from eight collinear starts. The list's distances and energies, per Mn, are from rougher runs with fewer k-points, on the structure relaxed from parallel spins. With the full k-points, and relaxed only where that promised a gain, this state lies 2.1 meV per Mn below parallel spins. Relaxing this order promised next to no gain, so its structure is the one to which the parallel start relaxed. The list leaves out further states, from −1.5 up."]}}